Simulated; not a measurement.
{"formula": "C13H14O4", "space_group": "P-1", "property": "effective masses", "method": {"name": "r²SCAN+rVV10 without spin–orbit coupling or phonons, as the bare bands' conductivity masses, averaged over each edge's carriers at 300 K", "program": "The DFT code and BoltzTraP2 26.3.1"}, "notes": ["A carrier's mass is the harmonic mean over directions.", "The distance to the next band is the least at one k-point, among the states within 0.1 eV of the edge.", "A density-of-states mass gives the effective density of states at 300 K, and can lie under the conductivity mass where a band isn't parabolic.", "Values are capped at 50 mₑ. A heavier mass is only rough, and the interpolation's noise can make it far too light.", "Coordinates of k are in the reciprocal axes of the conventional cell.", "The remaining notes are on the crystal's structure and ground state.", "In a crystal of molecules, the gap in r²SCAN+rVV10 was typically 35 to 45% narrower than by G₀W₀ in our tests."], "caution": "Some of these results are doubtful; see the notes after them.", "values": {"electron_mass_mₑ": 49, "electron_masses_by_direction_mₑ": {"at 3° from c": 26, "at 14° from a": "over 50", "at 11° from the normal to the ac plane": "over 50"}, "electron_density_of_states_mass_mₑ": 15, "effective_density_of_conduction_states_at_300_K_per_cm3": 1.5e+21, "conduction_bottom_at": "zone-boundary point k = (0.5, 0, 0)", "distance_to_the_next_conduction_band_eV": 0.16, "hole_mass_mₑ": 6.9, "hole_masses_by_direction_mₑ": {"at 12° from the normal to the ac plane": 3.1, "at 11° from a": 11, "at 5° from the normal to the ab plane": 42}, "hole_density_of_states_mass_mₑ": 8.1, "effective_density_of_valence_states_at_300_K_per_cm3": 5.8e+20, "valence_top_at": "zone-boundary point k = (0.5, 0.5, 0)", "distance_to_the_next_valence_band_eV": 0.0}, "structure": {"cell": {"a": 7.075, "b": 7.94, "c": 10.933, "alpha": 87.85, "beta": 79.92, "gamma": 74.83}, "sites": [["C", "2i", 0.0038, 0.3317, 0.1515], ["C", "2i", 0.0262, 0.1767, 0.8396], ["C", "2i", 0.0574, 0.9507, 0.6719], ["C", "2i", 0.1005, 0.6476, 0.5867], ["C", "2i", 0.1547, 0.0167, 0.7669], ["C", "2i", 0.159, 0.3637, 0.1089], ["C", "2i", 0.183, 0.711, 0.7959], ["C", "2i", 0.1845, 0.7634, 0.6555], ["C", "2i", 0.3504, 0.568, 0.818], ["C", "2i", 0.3555, 0.0436, 0.7057], ["C", "2i", 0.3949, 0.7615, 0.5865], ["C", "2i", 0.4853, 0.4458, 0.8348], ["C", "2i", 0.4954, 0.871, 0.6534], ["H", "2i", 0.0104, 0.2874, 0.776], ["H", "2i", 0.0648, 0.0245, 0.586], ["H", "2i", 0.1024, 0.2057, 0.912], ["H", "2i", 0.0973, 0.0445, 0.29], ["H", "2i", 0.1205, 0.4105, 0.5463], ["H", "2i", 0.1695, 0.8682, 0.0211], ["H", "2i", 0.2948, 0.3938, 0.0688], ["H", "2i", 0.3295, 0.1407, 0.6327], ["H", "2i", 0.378, 0.8121, 0.4933], ["H", "2i", 0.3764, 0.106, 0.4099], ["H", "2i", 0.4217, 0.0978, 0.7731], ["H", "2i", 0.3925, 0.661, 0.1477], ["H", "2i", 0.4449, 0.2053, 0.2703], ["H", "2i", 0.4866, 0.6273, 0.5753], ["O", "2i", 0.0306, 0.2922, 0.4756], ["O", "2i", 0.1657, 0.8409, 0.1089], ["O", "2i", 0.1903, 0.8704, 0.8537], ["O", "2i", 0.1837, 0.4809, 0.5951]], "relaxed_in": "r²SCAN+rVV10", "starting_structure": "a measured one from the Crystallography Open Database"}, "ground_state": {"method": "r²SCAN+rVV10", "program": "dft", "energy_above_hull_meV_per_atom": 315, "magnetic_order": "none"}, "notes_on_the_results": {"notes": ["Electrons, whose edge lies at the zone-boundary point k = (0.5, 0, 0): 25.7 mₑ at 3° from c, 62 at 14° from a and 150 at 11° from the normal to the ac plane, with a harmonic mean of 48.7. Their density-of-states mass, with all bands and valleys, is 15.2 mₑ. At the edge's own wavevector, the next band lies 0.22 eV higher. Among the states within 0.1 eV of the edge, that vertical distance falls to about 0.16 eV.", "HSE06 puts the valence top at zone-boundary point k = (0.5, 0.5, 0.5), so the holes' masses may differ from these."], "on_the_method": {"known_error": "We have no test on crystals of molecules or on bands as narrow as its electrons' and holes', whose masses depend strongly on the functional, and whose real carriers often hop as small polarons."}}, "run_times": {"this_property": ["r²SCAN+rVV10 single point with band energies, 5 runs (62 atoms, 18 k-points): from 10 s (bands at 32 k-points) to 49 s (bands at 299 k-points) on 16 vCPUs, summing to 2.2 min.", "BoltzTraP2, band interpolation and Boltzmann transport (62 atoms, 8 bands, 343 irreducible k-points): 4 s on 4 vCPUs (Intel Xeon).", "Together these used 35 vCPU-minutes."]}}